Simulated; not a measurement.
{"material": "amorphous SiO₂/largely crystalline HfO₂ with an oxide layer of 50% Ce and 50% W", "family": "dipole layers between amorphous silica and largely crystalline hafnia", "design": {"dopant": "Ce", "codopant": "W", "share": 50}, "added_cations_1e14_per_cm2": {"Ce": 3.63, "W": 3.63}, "method": "Learned potentials made this structure. NEP89 quenched the two films, and PET-MAD relaxed them, and then, with every mass set to 25 u, melted the middle of the stack at 5000 K, held it at 3200 K for 4.5 ps, cooled it to 1400 K in 9 ps and then to 100 K, and relaxed it. r²SCAN at 500 eV (PAW, Γ point, dipole correction) then relaxed it for up to 12 steps, towards 0.12 eV/Å. Atoms tagged 0 stayed where the potentials put them, and those tagged 2 moved as one body. The undoped stacks' and crystalline oxides' values were calculated beforehand in the DFT code, with the same PAW files. A threshold shift is the vacuum step of a blank, which is the same stack with a layer of HfO₂, less this stack's.", "check_against_measurements": "This method missed its check: for six elements, differences between mean shifts were 0.32 V off, where 0.25 was allowed and predicting no change gives 0.44. That supports a large change's direction, and not its size. The other quantities are unchecked. No measured shift was compared for Ce. No measured shift was compared for W.", "limits": "There is no silicon channel, gate metal or fixed charge, and the layer was put at the interface by hand. The potentials have no explicit long-range electrostatics. PET-MAD's energies favour large dipoles more than r²SCAN's do, so it probably exaggerates differences between layers. The slab's free faces can set its gap. The melt's height is fixed by an assumed volume for each oxide, which the added thickness mostly repeats.", "note": "This is one small glass. Its step scatters from glass to glass by 0.6 to 1.2 V, depending on the layer, so only the mean of many is a prediction. A state's shares are as the DFT code divides it among the atoms, and another division would give other shares.", "zero_of_the_shifts": "The blank only adds HfO₂ to HfO₂, which should shift nothing, yet its vacuum step lies 0.26 ± 0.05 V from that of the stack with no layer, for an unknown cause. So the zero of these shifts is unsure by about that much, and those from the blank were mostly more negative than the measured ones.", "threshold_shift_of_all_cells_V": {"mean": -0.465, "standard_error": 0.059, "cells": 124, "mean_from_the_stack_with_no_layer": -0.196}, "r2SCAN": {"vacuum_step_hafnia_less_silica_eV": -2.426, "slab_gap_eV": 1.361, "highest_filled_state_shares": {"O": 0.93, "Si": 0.03, "Hf": 0.0, "W": 0.01, "Ce": 0.03}, "lowest_empty_state_shares": {"O": 0.04, "Si": 0.0, "Hf": 0.0, "W": 0.0, "Ce": 0.96}, "threshold_shift_V": 1.399, "largest_force_left_eV_per_angstrom": 0.106, "dopants": {"Ce": {"effective_coordination_number": 4.79, "oxygen_bond_angstrom": 2.206, "share_of_its_oxygens_on_Si": 0.52, "share_of_its_oxygens_on_Hf": 0.38}, "W": {"effective_coordination_number": 4.18, "oxygen_bond_angstrom": 1.822, "share_of_its_oxygens_on_Si": 0.06, "share_of_its_oxygens_on_Hf": 0.67}}, "Si_O_Si_bridges": 41, "oxygens_on_one_Si": 14, "O_O_bonds": 0}, "structure_from_the_learned_potentials": {"cell_angstrom": [10.5, 10.5, 30.0], "elements": "O Si O Si O O O O O O Si O Si O O O O Si O Si O O O Si O O Si O O O O Si Si Si O O Si O Si O O O O O O O Si Si Si O Si O Si Si O Si O O O O Si O Si Si O O O O O O Si O O Hf O O O O O O O Hf O O Hf O O Hf Hf Hf Hf O O O O O Hf O O O O O Hf O Hf Hf Hf O Hf O Hf Hf O O O Hf O Hf Hf O O O O Hf O O O O O O Hf O O Hf O O Hf O O Hf Hf O O O O W O W Ce O O O O O O O O O Ce O Ce O O O W O Ce W O O O O", "tags": "1000110001011011010110111001100111110001110011100010011110000100000001001121121222111222111222112121122121211221121121122122122221122211211222111111111111111111111111111111", "positions_angstrom": [[1.019, 3.396, 10.138], [8.499, 0.38, 6.423], [6.005, 5.307, 8.015], [9.253, 5.872, 6.958], [6.933, 3.045, 11.762], [7.244, 3.54, 9.344], [2.183, 1.842, 8.204], [8.112, 10.235, 7.866], [0.698, 2.908, 6.283], [6.558, 9.126, 9.601], [9.8, 2.844, 7.13], [8.101, 5.354, 10.905], [0.998, 2.002, 9.314], [5.594, 0.103, 7.397], [2.507, 5.448, 10.208], [8.725, 10.114, 11.236], [1.512, 9.627, 7.872], [3.992, 8.712, 15.362], [10.091, 1.973, 8.467], [8.966, 6.43, 9.907], [4.756, 4.187, 10.108], [7.318, 10.379, 5.411], [6.76, 1.094, 9.711], [3.925, 5.298, 10.967], [5.162, 9.256, 14.375], [7.854, 5.862, 6.126], [1.434, 7.113, 6.109], [0.09, 9.626, 15.666], [2.774, 8.442, 9.826], [1.994, 0.681, 5.843], [9.397, 4.352, 7.497], [7.541, 9.043, 10.931], [1.349, 10.464, 15.103], [1.07, 4.906, 10.724], [6.3, 4.956, 13.124], [4.064, 9.336, 11.902], [5.011, 2.874, 6.208], [5.503, 6.865, 5.908], [4.252, 7.87, 5.916], [6.608, 9.172, 12.244], [3.492, 7.257, 14.834], [1.086, 0.81, 10.385], [9.069, 6.907, 8.221], [4.816, 9.271, 5.2], [8.456, 7.742, 10.657], [4.526, 6.813, 10.988], [7.56, 2.345, 10.375], [2.5, 8.381, 8.264], [2.096, 2.129, 6.599], [8.59, 2.023, 6.401], [3.416, 8.021, 11.252], [5.71, 4.23, 5.627], [5.738, 3.947, 8.891], [7.538, 4.557, 12.201], [0.965, 4.95, 12.333], [5.259, 9.862, 12.866], [10.463, 5.888, 10.083], [1.685, 7.072, 7.728], [0.053, 6.23, 5.99], [9.991, 10.393, 6.117], [1.025, 9.971, 6.342], [3.736, 4.68, 12.457], [6.66, 10.376, 8.578], [6.28, 5.552, 6.414], [3.852, 8.416, 7.382], [5.303, 1.534, 5.326], [3.381, 3.003, 6.174], [5.571, 2.79, 7.753], [1.128, 8.597, 5.514], [6.236, 6.703, 16.46], [5.718, 0.02, 5.773], [2.946, 6.941, 5.423], [9.966, 4.116, 19.7], [4.854, 1.706, 17.934], [6.342, 9.188, 22.98], [5.851, 7.643, 19.609], [5.488, 4.116, 15.768], [6.339, 3.941, 22.982], [0.033, 4.38, 17.01], [8.092, 3.615, 24.793], [8.092, 8.867, 24.793], [4.59, 5.056, 23.275], [1.014, 0.528, 13.634], [0.943, 0.039, 21.074], [9.678, 9.141, 20.449], [9.84, 9.189, 22.977], [1.098, 1.173, 24.74], [8.09, 10.304, 23.267], [2.026, 3.094, 16.076], [2.45, 6.944, 20.788], [8.88, 3.509, 18.072], [9.844, 1.215, 22.786], [4.592, 1.173, 24.74], [2.838, 3.942, 22.982], [8.032, 5.17, 21.22], [9.839, 9.611, 18.606], [4.592, 10.303, 23.268], [10.078, 1.804, 18.621], [1.089, 3.613, 24.8], [7.978, 2.455, 20.148], [7.31, 2.058, 14.33], [6.341, 6.466, 22.791], [2.84, 7.719, 24.372], [7.603, 5.125, 18.588], [2.84, 2.466, 24.367], [3.565, 3.951, 19.653], [9.841, 2.469, 24.368], [5.17, 0.994, 12.905], [9.891, 0.317, 17.081], [1.086, 8.866, 24.794], [1.091, 5.054, 23.275], [9.806, 6.01, 20.586], [5.162, 5.022, 18.51], [2.843, 1.219, 22.78], [3.327, 3.07, 17.757], [4.759, 9.084, 18.82], [4.586, 3.613, 24.796], [6.402, 5.898, 20.181], [2.828, 0.615, 20.549], [9.844, 3.938, 22.981], [8.084, 1.176, 24.737], [0.683, 7.764, 20.828], [1.097, 6.426, 24.744], [1.09, 10.305, 23.267], [4.482, 5.265, 21.01], [2.845, 6.469, 22.788], [2.839, 9.194, 22.985], [9.84, 6.465, 22.79], [8.093, 6.425, 24.746], [2.511, 5.772, 18.98], [6.566, 1.156, 20.619], [6.339, 1.216, 22.781], [4.592, 8.863, 24.793], [6.342, 7.717, 24.372], [6.087, 0.218, 18.865], [6.871, 2.633, 17.555], [9.841, 7.721, 24.369], [4.678, 0.081, 21.171], [5.035, 2.547, 19.856], [6.339, 2.468, 24.365], [8.093, 5.055, 23.273], [4.591, 6.422, 24.75], [3.189, 8.617, 20.012], [2.24, 5.137, 16.195], [2.785, 9.793, 15.202], [6.317, 5.103, 16.994], [9.032, 2.189, 16.374], [1.279, 6.045, 17.563], [10.232, 0.807, 11.96], [9.076, 2.234, 10.881], [3.263, 2.931, 14.651], [8.177, 10.427, 21.133], [8.138, 4.647, 16.156], [8.537, 7.576, 20.393], [5.41, 1.154, 16.084], [8.765, 4.414, 13.362], [4.45, 8.731, 16.934], [1.263, 1.19, 16.279], [2.24, 5.936, 13.772], [7.957, 10.4, 16.312], [10.166, 2.264, 20.687], [1.557, 7.609, 16.981], [1.202, 5.272, 21.223], [10.369, 6.139, 14.861], [7.236, 1.498, 15.985], [2.246, 2.53, 20.314], [5.143, 3.056, 13.55], [9.619, 4.58, 14.978], [10.362, 6.416, 18.628], [0.478, 3.455, 14.656], [2.304, 7.428, 12.271], [3.486, 0.405, 18.651]]}, "structure_after_r2SCAN": {"cell_angstrom": [10.5, 10.5, 30.0], "elements": "O Si O Si O O O O O O Si O Si O O O O Si O Si O O O Si O O Si O O O O Si Si Si O O Si O Si O O O O O O O Si Si Si O Si O Si Si O Si O O O O Si O Si Si O O O O O O Si O O Hf O O O O O O O Hf O O Hf O O Hf Hf Hf Hf O O O O O Hf O O O O O Hf O Hf Hf Hf O Hf O Hf Hf O O O Hf O Hf Hf O O O O Hf O O O O O O Hf O O Hf O O Hf O O Hf Hf O O O O W O W Ce O O O O O O O O O Ce O Ce O O O W O Ce W O O O O", "tags": "1000110001011011010110111001100111110001110011100010011110000100000001001121121222111222111222112121122121211221121121122122122221122211211222111111111111111111111111111111", "positions_angstrom": [[1.051, 3.265, 10.232], [8.499, 0.38, 6.423], [6.005, 5.307, 8.015], [9.253, 5.872, 6.958], [6.878, 3.028, 11.697], [7.253, 3.55, 9.321], [2.183, 1.842, 8.204], [8.112, 10.235, 7.866], [0.698, 2.908, 6.283], [6.623, 9.109, 9.593], [9.8, 2.844, 7.13], [7.916, 5.466, 10.848], [0.991, 1.93, 9.309], [5.594, 0.103, 7.397], [2.417, 5.389, 10.214], [8.695, 10.213, 11.252], [1.512, 9.627, 7.872], [4.134, 8.349, 15.192], [10.091, 1.973, 8.467], [8.942, 6.426, 9.874], [4.72, 4.132, 10.094], [7.318, 10.379, 5.411], [6.742, 1.096, 9.699], [3.841, 5.203, 10.948], [5.249, 9.035, 14.252], [7.854, 5.862, 6.126], [1.434, 7.113, 6.109], [0.102, 9.132, 15.306], [2.76, 8.384, 9.823], [1.994, 0.681, 5.843], [9.397, 4.352, 7.497], [7.646, 9.037, 10.894], [1.398, 9.981, 14.839], [0.999, 4.796, 10.739], [6.162, 4.907, 13.036], [4.122, 9.236, 11.826], [5.011, 2.874, 6.208], [5.503, 6.865, 5.908], [4.252, 7.87, 5.916], [6.697, 8.994, 12.197], [3.8, 6.849, 14.694], [1.028, 0.729, 10.371], [9.069, 6.907, 8.221], [4.816, 9.271, 5.2], [8.654, 7.804, 10.633], [4.457, 6.701, 11.01], [7.556, 2.34, 10.334], [2.5, 8.381, 8.264], [2.096, 2.129, 6.599], [8.59, 2.023, 6.401], [3.393, 7.946, 11.233], [5.71, 4.23, 5.627], [5.738, 3.947, 8.891], [7.405, 4.578, 12.104], [0.869, 4.879, 12.35], [5.346, 9.691, 12.768], [10.353, 5.696, 10.064], [1.685, 7.072, 7.728], [0.053, 6.23, 5.99], [9.991, 10.393, 6.117], [1.025, 9.971, 6.342], [3.605, 4.526, 12.408], [6.66, 10.376, 8.578], [6.28, 5.552, 6.414], [3.852, 8.416, 7.382], [5.303, 1.534, 5.326], [3.381, 3.003, 6.174], [5.571, 2.79, 7.753], [1.128, 8.597, 5.514], [6.314, 6.274, 16.287], [5.718, 0.02, 5.773], [2.946, 6.941, 5.423], [9.982, 3.596, 19.4], [4.8, 1.27, 17.592], [6.325, 8.682, 22.631], [5.799, 7.183, 19.422], [5.401, 3.746, 15.518], [6.323, 3.435, 22.633], [0.053, 3.78, 16.738], [8.076, 3.109, 24.444], [8.075, 8.36, 24.444], [4.573, 4.549, 22.926], [1.179, 0.127, 13.395], [0.914, -0.482, 20.738], [9.61, 8.598, 20.128], [9.824, 8.683, 22.628], [1.082, 0.667, 24.391], [8.073, 9.798, 22.918], [1.881, 2.615, 15.78], [2.436, 6.451, 20.428], [8.789, 2.947, 17.878], [9.827, 0.708, 22.437], [4.576, 0.667, 24.39], [2.821, 3.436, 22.633], [8.029, 4.62, 20.895], [9.741, 9.028, 18.28], [4.575, 9.797, 22.919], [10.233, 1.201, 18.381], [1.072, 3.107, 24.451], [8.013, 1.922, 19.647], [7.437, 1.737, 14.125], [6.324, 5.959, 22.441], [2.824, 7.213, 24.023], [7.576, 4.625, 18.344], [2.823, 1.96, 24.018], [3.506, 3.462, 19.342], [9.824, 1.962, 24.019], [5.284, 0.817, 12.792], [9.861, -0.261, 16.77], [1.07, 8.36, 24.445], [1.074, 4.547, 22.926], [9.787, 5.482, 20.22], [5.121, 4.596, 18.25], [2.826, 0.713, 22.431], [3.255, 2.613, 17.456], [4.793, 8.668, 18.642], [4.57, 3.107, 24.447], [6.391, 5.438, 19.94], [2.819, 0.035, 20.215], [9.827, 3.432, 22.632], [8.067, 0.67, 24.388], [0.646, 7.238, 20.458], [1.08, 5.919, 24.395], [1.073, 9.799, 22.918], [4.434, 4.789, 20.703], [2.829, 5.963, 22.439], [2.822, 8.687, 22.636], [9.824, 5.959, 22.441], [8.076, 5.919, 24.396], [2.44, 5.289, 18.63], [6.576, 0.723, 20.256], [6.322, 0.709, 22.432], [4.575, 8.356, 24.444], [6.325, 7.211, 24.023], [6.096, -0.197, 18.532], [6.773, 2.2, 17.232], [9.824, 7.215, 24.02], [4.698, -0.465, 20.793], [5.017, 2.104, 19.539], [6.322, 1.962, 24.016], [8.076, 4.549, 22.924], [4.574, 5.916, 24.4], [3.113, 8.192, 19.722], [2.212, 4.664, 15.858], [2.8, 9.26, 15.028], [6.29, 4.654, 16.768], [8.98, 1.604, 16.298], [1.214, 5.566, 17.199], [10.232, 0.912, 11.996], [9.066, 2.301, 10.853], [3.155, 2.461, 14.397], [8.134, 9.926, 20.791], [8.115, 4.109, 15.955], [8.465, 7.033, 20.089], [5.381, 0.744, 15.755], [8.677, 4.388, 13.21], [4.568, 8.362, 16.756], [1.25, 0.669, 16.038], [2.198, 5.912, 13.727], [7.944, 9.894, 15.915], [10.327, 1.739, 20.337], [1.565, 7.137, 16.649], [1.204, 4.758, 20.873], [10.411, 5.727, 14.973], [7.211, 1.016, 15.692], [2.232, 1.985, 20.007], [5.04, 2.898, 13.349], [9.568, 4.201, 14.786], [10.277, 5.908, 18.252], [0.226, 2.883, 14.356], [2.258, 7.444, 12.278], [3.477, -0.055, 18.341]]}, "run_times": ["melt and quench of 2 cells with the learned potential PET-MAD, 64 runs (172 atoms): 3,196 to 5,453 s each on 4 vCPUs (AMD EPYC).", "r²SCAN relaxation, 128 runs (172 atoms): 432 to 8,788 s each on 16 vCPUs (AMD EPYC, Intel Xeon).", "HSE06 single point, 4 runs (172 atoms): 599 to 1,943 s each on 16 vCPUs (AMD EPYC, Intel Xeon)."]}